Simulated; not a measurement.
{"formula": "AgAlSe2", "space_group": "I-42d", "property": "relaxed structure and ground state", "method": {"name": "revPBE", "program": "dft", "in_general": "The crystal is relaxed with density functional theory in a plane-wave PAW code, using revPBE, a GGA functional, with spin. DFT starts from a learned potential's guess (PET-MAD or PET-OMat) where that lies near the starting structure, and from the starting structure too where the guess goes far. A few collinear magnetic orders are tried wherever a moment survives, and the relaxation keeps the starting symmetry unless such an order lowers it. All this is at 0 K, for perfectly ordered crystals, without zero-point energy, spin–orbit coupling, a Hubbard U or long-range dispersion forces."}, "structure": {"cell": {"a": 6.098, "c": 11.181}, "sites": [["Ag", "4a", 0, 0, 0], ["Al", "4b", 0, 0, 0.5], ["Se", "8d", 0.2882, 0.25, 0.125]], "relaxed_in": "revPBE", "starting_structure": "a measured one from the Crystallography Open Database", "before_relaxation": {"space_group": "I-42d", "cell": {"a": 5.956, "c": 10.75}, "sites": [["Ag", "4a", 0, 0, 0], ["Al", "4b", 0, 0, 0.5], ["Se", "8d", 0.27, 0.25, 0.125]]}}, "values": {"volume_Å3_per_atom": 25.99, "density_g_per_cm3": 4.68, "formation_energy_eV_per_atom": -0.599, "band_gap_eV": 1.17, "least_direct_gap_eV": 1.17, "magnetic_order": "none"}, "measured": ["Measured at an unlisted temperature: a = 5.956 Å and c = 10.750 Å (Hahn et al., Zeitschrift für anorganische und allgemeine Chemie, 1953; COD 1509160). The relaxed volume is 9.0% larger. In the measured cell, the relaxed fractional coordinates put every atom within 0.11 Å of its measured place."], "notes_on_the_results": {"notes": ["Relaxed AgAlSe₂: space group I-42d, 8 atoms in the primitive cell, 25.99 Å³ per atom, 4.68 g/cm³", "Neighbours: Ag has 4 Se at 2.71 Å [AgSe₄ tetrahedron, angles 105 to 118°]. Al has 4 Se at 2.44 Å [AlSe₄ tetrahedron]. Se has 2 Al at 2.44 Å (116° apart) and 2 Ag at 2.71 Å.", "Formation energy: −0.599 eV per atom, from fcc Ag (space group Fm-3m), fcc Al (space group Fm-3m) and trigonal Se (space group P3_121).", "Magnetism: no moments survive from a start with parallel spins.", "Band gap (revPBE): 1.17 eV, direct, at Γ."]}, "run_times": {"this_calculation": ["revPBE single point, 2 runs (8 atoms): 6 s (75 k-points, spin-polarised) and 8 s (200 k-points) on 4 vCPUs (AMD EPYC).", "revPBE relaxation (8 atoms, 75 k-points, 5 steps): 8 s on 4 vCPUs (AMD EPYC).", "revPBE single point with band energies, 2 runs (8 atoms, 75 k-points): 5 s (bands at 3 k-points) and 10 s (bands at 49 k-points) on 4 vCPUs (AMD EPYC).", "Together these used 2.5 vCPU-minutes."]}}